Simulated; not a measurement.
{"formula": "Ca2PdGe3", "space_group": "Fmmm", "property": "relaxed structure and formation energy", "method": {"name": "r²SCAN", "program": "dft", "known_error": "On alloys and other crystals with few anions or none in our tests, it missed measured formation enthalpies by 0.05 eV per atom and volumes by 1.5% on average. Its competing phases and elements may have used any of our builds. Put on one zero, their energies agreed within 0.13 meV per atom in nine of ten, but about one magnetic run in fifty ended in another state."}, "notes": ["A learned potential took the relaxation's first steps, and DFT finished it. No distortion of lower symmetry was looked for, except any that an order of spins or orbitals brings, so the crystal may be unstable against one.", "The hull is built from a list of measured and predicted phases of these elements, in the same method. Most of those were relaxed by a learned potential and then loosely by DFT, which in a few left the potential's cell as it was.", "In our tests the cohesive energies of 22 transition metals missed by 0.4 eV per atom on average, and a compound carries its elements' errors in proportion.", "The states at the Fermi level are averaged over about 0.1 eV.", "A label such as Ca1 counts that element's sites, in the structure's order.", "The formation energy is relative to fcc Ca, fcc Pd (ferromagnetic in r²SCAN, unlike the real metal; the moments lower that metal by about 10 meV per Pd atom) and diamond Ge."], "structure": {"cell": {"a": 8.498, "b": 8.467, "c": 14.672}, "sites": [["Ca", "8f", 0.25, 0.25, 0.25], ["Ca", "8g", 0.2448, 0, 0], ["Pd", "8i", 0, 0, 0.1673], ["Ge", "8i", 0, 0, 0.3331], ["Ge", "16m", 0, 0.2496, 0.0835]], "relaxed_in": "r²SCAN", "before_relaxation": {"source": "a calculated one from the Alexandria database", "space_group": "Fmmm", "cell": {"a": 8.533, "b": 8.542, "c": 14.807}, "sites": [["Ca", "8f", 0.25, 0.25, 0.25], ["Ca", "8g", 0.246, 0, 0], ["Pd", "8i", 0, 0, 0.1674], ["Ge", "8i", 0, 0, 0.3329], ["Ge", "16m", 0, 0.2488, 0.0834]]}}, "values": {"formation_energy_eV_per_atom": -0.73, "energy_above_hull_meV_per_atom": 16, "cohesive_energy_eV_per_atom": 4.05, "band_gap_eV": 0.0, "states_at_fermi_level_per_eV_per_atom": 0.35, "unenhanced_sommerfeld_coefficient_mJ_per_K2_per_mol_of_atoms": 0.84, "density_g_per_cm3": 5.09, "volume_Å3_per_atom": 21.99, "magnetic_order": "none", "dimensions_of_bonding": 3, "is_polar": false, "nearest_neighbours_Å": {"Pd–Ge": 2.43, "Ca–Ge": 3.21, "Ca–Pd": 3.22}, "neighbours": {"Ca1": "4 Pd at 3.24 Å and 8 Ge at 3.24 Å", "Ca2": "10 Ge (4 at 3.21 and 6 at 3.27 Å) and 2 Pd at 3.22 Å", "Pd": "3 Ge (1 at 2.43 and 2 at 2.45 Å) and 6 Ca (2 at 3.22 and 4 at 3.24 Å)", "Ge1": "1 Pd at 2.43 Å, 2 Ge at 2.45 Å and 6 Ca (4 at 3.24 and 2 at 3.27 Å)", "Ge2": "1 Pd at 2.45 Å, 2 Ge at 2.45 Å and 6 Ca (2 at 3.21, 2 at 3.24 and 2 at 3.27 Å)"}, "lowest_mixture_of_other_formulas": [{"formula": "Ca5Pd6Ge6", "space_group": "Im-3m", "share_of_atoms": 0.472, "formation_energy_eV_per_atom": -0.825, "structure_is_from": "the Materials Project"}, {"formula": "CaGe2", "space_group": "R-3m", "share_of_atoms": 0.417, "formation_energy_eV_per_atom": -0.56, "structure_is_from": "the Materials Project"}, {"formula": "CaGe", "space_group": "Cmcm", "share_of_atoms": 0.111, "formation_energy_eV_per_atom": -0.757, "structure_is_from": "the Materials Project"}], "energy_above_that_mixture_meV_per_atom": -23}, "measured": ["Measured on Ca2Ge3Pd (P6/mmm): volume 21.82 Å³/atom (diffraction)."], "notes_on_the_results": {"notes": ["The crystal lies 16 meV per atom above another structure of this formula, in space group P6/mmm. That structure has a formation energy of −0.746 eV per atom and 21.8 Å³ per atom, and is listed with 12 atoms in its primitive cell. On its own mesh of k-points, that structure's gap is zero in r²SCAN. The Materials Project or the COD lists a sample in that space group.", "No moments survive from a start with parallel spins."]}, "run_times": {"relaxation_and_ground_state": ["The learned potential PET-MAD, first guess at the structure, which DFT may not use (12 atoms): 10 s on 4 vCPUs (Intel Xeon).", "r²SCAN single point, 3 runs (12 atoms): from 13 s (147 k-points, light settings) to 35 s (147 k-points, spin-polarised, light settings) on 4 vCPUs (Intel Xeon), summing to 63 s.", "r²SCAN single point (12 atoms, 360 k-points): 20 s on 16 vCPUs (Intel Xeon).", "r²SCAN relaxation, 2 runs (12 atoms): 16 s (147 k-points, 4 steps) and 27 s (360 k-points, 5 steps) on 16 vCPUs (Intel Xeon).", "r²SCAN single point with band energies (12 atoms, 192 k-points, bands at 160 k-points): 31 s on 16 vCPUs (Intel Xeon).", "Together these used 30 vCPU-minutes."]}}